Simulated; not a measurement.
{"formula": "SrBe2N2", "space_group": "I4/mcm", "property": "lattice thermal conductivity", "of": {"temperature_K": 600}, "method": {"name": "the phonons' Boltzmann equation with three-phonon, four-phonon and isotope scattering, and wave-like tunnelling between branches, on forces from r²SCAN", "program": "The DFT code, phono3py 4.13 and FourPhonon 1.3, with our own scripts for the force constants", "known_error": "In our test of r²SCAN near 300 K on 44 crystals that are bonded in three dimensions, it lay typically 13% above single crystals' measured values and 50% above polycrystals', and one in ten was off by a factor of 2."}, "notes": ["The conductivity is a mean over directions, for the perfect lattice as it is at 0 K, whether or not that survives to this temperature.", "The force constants were fitted to the forces in 82 randomly displaced supercells, with Born charges found by perturbation theory with r²SCAN.", "The strongest bonds set the cubic forces' share, which says little of a loosely held atom.", "The carriers' medians are weighted by the heat that each mode carries, and that of the free path needn't be the product of the other two. These medians follow whichever modes still carry the heat, so more scattering can raise them.", "The carriers' speed along a direction is only its part that way, and the figures that name no direction are of the mean.", "Branches are counted from the lowest at each wavevector.", "The phonons' mesh has 810 wavevectors, and a listed mode's share of the heat is that of all its equivalent wavevectors together. The modes nearest Γ also stand for the longer waves that the mesh misses, so their shares, and those of the lowest frequencies, depend on the mesh.", "Tunnelling between branches is in the conductivity, and is left out of the shares of the heat and of the medians.", "The grains' walls are taken to scatter every phonon. The values by axis within one grain have the bulk crystal's tunnelling.", "Wavevectors q are in the reciprocal axes of the conventional cell.", "The remaining notes are on the crystal's structure and ground state.", "The gap in r²SCAN is typically 20 to 30% too narrow, by our tests."], "structure": {"cell": {"a": 5.598, "c": 7.564}, "sites": [["Sr", "4a", 0, 0, 0.25], ["Be", "8h", 0.127, 0.627, 0], ["N", "8h", 0.3321, 0.8321, 0]], "relaxed_in": "r²SCAN", "starting_structure": "a measured one from the Crystallography Open Database"}, "values": {"conductivity_W_per_m_K": 8.2, "conductivity_by_axis_W_per_m_K": {"a": 11, "b": 11, "c": 3.5}, "isotopically_pure_conductivity_W_per_m_K": 8.2, "conductivity_in_100_nm_grains_W_per_m_K": 7.1, "conductivity_by_axis_within_one_100_nm_grain_W_per_m_K": {"a": 9.3, "b": 9.3, "c": 2.7}, "frequency_below_which_heat_is_carried_in_100_nm_grains_cm-1": {"50%": 333, "90%": 594}, "percent_of_heat_by_the_lowest_three_branches_in_100_nm_grains": 24, "lattice_thermal_diffusivity_mm2_per_s": 2.7, "isochoric_heat_capacity_MJ_per_m3_K": 3.0, "heat_carriers": {"median_free_path_nm": 5.6, "median_speed_km_per_s": 5.2, "median_lifetime_ps": 1.2, "percent_of_heat_capacity_that_carries_half_the_heat": 5.8}, "heat_carriers_along_the_best_direction": {"median_speed_km_per_s": 4.9, "median_lifetime_ps": 1.0, "percent_of_heat_capacity_that_carries_half_the_heat": 3.2}, "heat_carriers_along_the_worst_direction": {"median_speed_km_per_s": 3.1, "median_lifetime_ps": 3.7, "percent_of_heat_capacity_that_carries_half_the_heat": 0.47}, "frequency_below_which_heat_is_carried_cm-1": {"50%": 292, "90%": 584}, "percent_of_heat_by_frequency_cm-1": {"0 to 100": 28, "100 to 200": 11, "200 to 300": 13, "300 to 400": 8, "400 to 500": 9, "500 to 600": 23, "600 to 700": 2, "700 to 800": 2, "over 800": 4}, "percent_of_heat_by_branch": {"1": 9, "2": 12, "3": 11, "4": 1, "5": 2, "6": 4, "7 to 30": 61}, "modes_that_carry_the_most_heat": [{"branch": 3, "at": "q = (1/9, 0, 0)", "equivalent_wavevectors": 4, "frequency_cm-1": 56, "speed_km_per_s": 8.0, "lifetime_ps": 19, "percent_of_heat": 4.2}, {"branch": 2, "at": "q = (1/9, 0, 0)", "equivalent_wavevectors": 4, "frequency_cm-1": 44, "speed_km_per_s": 6.2, "lifetime_ps": 20, "percent_of_heat": 2.7}, {"branch": 1, "at": "q = (1/9, 0, 1/5)", "equivalent_wavevectors": 8, "frequency_cm-1": 49, "speed_km_per_s": 4.1, "lifetime_ps": 19, "percent_of_heat": 2.5}, {"branch": 2, "at": "q = (1/9, 0, 1/5)", "equivalent_wavevectors": 8, "frequency_cm-1": 53, "speed_km_per_s": 5.2, "lifetime_ps": 8.9, "percent_of_heat": 1.9}, {"branch": 3, "at": "q = (0, 0, 1/5)", "equivalent_wavevectors": 2, "frequency_cm-1": 53, "speed_km_per_s": 5.9, "lifetime_ps": 19, "percent_of_heat": 1.7}, {"branch": 2, "at": "q = (1/9, 1/9, 0)", "equivalent_wavevectors": 4, "frequency_cm-1": 39, "speed_km_per_s": 4.2, "lifetime_ps": 22, "percent_of_heat": 1.3}, {"branch": 2, "at": "q = (1/9, 1/9, 1/5)", "equivalent_wavevectors": 8, "frequency_cm-1": 56, "speed_km_per_s": 4.3, "lifetime_ps": 9.9, "percent_of_heat": 1.2}, {"branch": 3, "at": "q = (1/9, 0, 1/5)", "equivalent_wavevectors": 8, "frequency_cm-1": 69, "speed_km_per_s": 6.2, "lifetime_ps": 3.7, "percent_of_heat": 1.1}], "heat_capacity_weighted_anharmonic_linewidth_percent_of_frequency": 2.8, "cubic_forces_at_classical_thermal_displacements_percent_of_harmonic": 20, "four_phonon_percent_of_heat_carrying_phonons_scattering": 14, "tunnelling_percent_of_conductivity": 6}, "ground_state": {"method": "r²SCAN", "program": "dft", "energy_above_hull_meV_per_atom": 0, "magnetic_order": "none"}, "notes_on_the_results": {"notes": ["The conductivity would be 18% higher without four-phonon scattering, and 1% lower in the relaxation-time approximation.", "Our own correction for the longest sound waves, which phono3py's mesh samples poorly, gives 7% of the conductivity.", "Tunnelling isn't calculated again for the mean values without four-phonon scattering, with one isotope of each element and in grains, but is held at 0.48 W/(m K).", "By the fitted force constants, the lowest optical mode at Γ is 125 cm⁻¹, moving the atoms mostly perpendicular to c, with 96% of its kinetic energy on Sr; and the lowest mode of the waves that double the cell, at q = (1/2, 1/2, 0), is 106 cm⁻¹, moving the atoms mostly perpendicular to c, with 82% of its kinetic energy on Sr.", "A separate calculation of its harmonic spectrum, by frozen waves, found no imaginary mode at its own wavevectors."]}, "run_times": {"this_property": ["Drawing of randomly displaced supercells: 2 s on 4 vCPUs (AMD EPYC).", "r²SCAN single point, 84 runs: from 9 s (30 atoms, 12 k-points) to 28 s (50 atoms, 9 k-points) on 4 vCPUs (AMD EPYC), summing to 25 min.", "r²SCAN single point, 2 runs (50 atoms, 12 k-points): 13 to 14 s each on 16 vCPUs (AMD EPYC).", "r²SCAN DFPT permittivity and Born charges with their ground state (10 atoms, 5×5×5 k-mesh, further k-points of its own for the field's response): 5 s on 16 vCPUs (AMD EPYC).", "phono3py and FourPhonon, phonon Boltzmann transport with three-phonon scattering and randomly sampled four-phonon processes, after a fit of force constants to given forces (10 atoms, 810 three-phonon q-points): 2.7 min on 16 vCPUs (AMD EPYC).", "Together these used 2.5 vCPU-hours."]}}